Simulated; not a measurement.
{"formula": "Ti6Pd5Sn", "space_group": "Cmmm", "property": "Mössbauer parameters", "of": {"nucleus": "119Sn"}, "method": {"name": "r²SCAN", "program": "dft", "known_error": "In our tests its isomer shifts missed 27 measured ones by 0.12 mm/s on average, and its splittings were typically a quarter off, and too large for tin(II)."}, "notes": ["The parameters are for atoms at rest. Velocities are for the γ ray of 23.87 keV. The splitting has the sign of eQVzz, for the excited level's tabulated quadrupole moment Q of −132 mb (Stone, IAEA, INDC(NDS)-0833, 2021).", "The hyperfine field rests on the calculated magnetic order, leaves out its orbital and dipolar parts, and isn't given as a value. At Sb in Pd₂MnSb it was 15% too large (Phys. Rev. C 13, OSTI 7362589).", "The isomer shift is against CaSnO₃ or SnO₂, from the density at the nucleus by a straight line that is fitted to the measured shifts of 27 sites. How well it ranks similar crystals hasn't been tested.", "Spin–orbit coupling is left out, which can move the gradients at and beside Sn. In our tests it moved some heavy elements' by next to nothing, and Bi's in Bi₂Se₃ by over half.", "The gradients are those of the magnetic state, whose order, uneven filling of the orbitals or slight distortion can give a site a gradient or an asymmetry that the structure's symmetry forbids.", "The remaining notes are on the crystal's structure and ground state.", "r²SCAN can give a metal moments that are too large, or that the real one lacks, and can choose the wrong order."], "caution": "The crystal's structure or ground state is in some doubt; see the notes after the results.", "values": {"sites": {"Sn": {"isomer_shift_mm_per_s": 1.6, "quadrupole_splitting_mm_per_s": 1.08, "Vzz_1e21_V_per_m2": -13.0, "asymmetry": 0.06, "Vzz_axis": "along c", "contact_hyperfine_field_T": null}}}, "structure": {"cell": {"a": 3.995, "b": 12.083, "c": 7.98}, "sites": [["Ti", "4k", 0, 0, 0.2337], ["Ti", "8n", 0, 0.3301, 0.2445], ["Pd", "2b", 0.5, 0, 0], ["Pd", "4i", 0, 0.1675, 0], ["Pd", "4j", 0, 0.1674, 0.5], ["Sn", "2c", 0.5, 0, 0.5]], "relaxed_in": "r²SCAN", "starting_structure": "a calculated one from the Alexandria database"}, "ground_state": {"method": "r²SCAN", "program": "dft", "energy_above_hull_meV_per_atom": 38, "magnetic_order": "antiferromagnetic", "kind_of_order_is_decided_in_this_method": false}, "notes_on_the_results": {"notes": ["At Sn the calculation gives a contact hyperfine field of zero.", "By Löwdin's projections, Sn's valence shell holds 1.39 s and 3.29 p electrons, of which the p orbital along the axis of Vzz holds 1.18 electrons, and the two across it 1.06 each on average. These counts move charge from anions to cations, so they compare only between sites with like neighbours, and to about 0.03 electron. In our tests an imbalance of under 0.2 electron followed the gradient poorly. In a few test crystals an s electron was worth about +3.6 mm/s of shift, and a p electron −0.4.", "The remaining notes are on the crystal's structure and ground state.", "The magnetic order is undecided, since the lowest states are too close to rank with confidence."]}, "run_times": {"this_property": ["r²SCAN single point with electric field gradients, 2 runs (12 atoms, spin-polarised): 54 s (960 k-points) and 93 s (432 k-points) on 16 vCPUs.", "r²SCAN single point (12 atoms, 432 k-points, spin-polarised): 83 s on 16 vCPUs (Intel Xeon).", "Together these used 61 vCPU-minutes."]}}